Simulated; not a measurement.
{"material": "amorphous SiO₂/largely crystalline HfO₂ with an oxide layer of 75% U and 25% B", "family": "dipole layers between amorphous silica and largely crystalline hafnia", "design": {"dopant": "U", "codopant": "B", "share": 25}, "added_cations_1e14_per_cm2": {"B": 1.81, "U": 5.44}, "method": "Learned potentials made this structure. NEP89 quenched the two films, and PET-MAD relaxed them, and then, with every mass set to 25 u, melted the middle of the stack at 5000 K, held it at 3200 K for 4.5 ps, cooled it to 1400 K in 9 ps and then to 100 K, and relaxed it. r²SCAN at 500 eV (PAW, Γ point, dipole correction) then relaxed it for up to 12 steps, towards 0.12 eV/Å. Atoms tagged 0 stayed where the potentials put them, and those tagged 2 moved as one body. The undoped stacks' and crystalline oxides' values were calculated beforehand in the DFT code, with the same PAW files. A threshold shift is the vacuum step of a blank, which is the same stack with a layer of HfO₂, less this stack's.", "check_against_measurements": "This method missed its check: for six elements, differences between mean shifts were 0.32 V off, where 0.25 was allowed and predicting no change gives 0.44. That supports a large change's direction, and not its size. The other quantities are unchecked. No measured shift was compared for B. No measured shift was compared for U.", "limits": "There is no silicon channel, gate metal or fixed charge, and the layer was put at the interface by hand. The potentials have no explicit long-range electrostatics. PET-MAD's energies favour large dipoles more than r²SCAN's do, so it probably exaggerates differences between layers. The slab's free faces can set its gap. The melt's height is fixed by an assumed volume for each oxide, which the added thickness mostly repeats.", "note": "This is one small glass. Its step scatters from glass to glass by 0.6 to 1.2 V, depending on the layer, so only the mean of many is a prediction. A state's shares are as the DFT code divides it among the atoms, and another division would give other shares.", "zero_of_the_shifts": "The blank only adds HfO₂ to HfO₂, which should shift nothing, yet its vacuum step lies 0.26 ± 0.05 V from that of the stack with no layer, for an unknown cause. So the zero of these shifts is unsure by about that much, and those from the blank were mostly more negative than the measured ones.", "threshold_shift_of_all_cells_V": {"mean": -0.336, "standard_error": 0.064, "cells": 117, "mean_from_the_stack_with_no_layer": -0.076}, "r2SCAN": {"vacuum_step_hafnia_less_silica_eV": -1.33, "slab_gap_eV": 1.119, "highest_filled_state_shares": {"O": 0.94, "Si": 0.0, "Hf": 0.04, "U": 0.02, "B": 0.0}, "lowest_empty_state_shares": {"O": 0.08, "Si": 0.0, "Hf": 0.0, "U": 0.91, "B": 0.0}, "threshold_shift_V": -0.066, "largest_force_left_eV_per_angstrom": 0.069, "dopants": {"B": {"effective_coordination_number": 2.99, "oxygen_bond_angstrom": 1.371, "share_of_its_oxygens_on_Si": 0.83, "share_of_its_oxygens_on_Hf": 0.0}, "U": {"effective_coordination_number": 4.22, "oxygen_bond_angstrom": 1.999, "share_of_its_oxygens_on_Si": 0.22, "share_of_its_oxygens_on_Hf": 0.52}}, "Si_O_Si_bridges": 42, "oxygens_on_one_Si": 12, "O_O_bonds": 0}, "structure_from_the_learned_potentials": {"cell_angstrom": [10.5, 10.5, 30.0], "elements": "O O Si O Si O O O O O Si Si O O O O O O O Si O O Si O O O O O Si O O O O Si O Si O Si O O Si O O O Si O O O Si O Si Si Si Si Si O O O O O O O O O Si Si Si Si O Si O Si O O O Hf O O O O O O O Hf Hf O O O O O Hf Hf O O O O O O Hf Hf O O Hf O Hf O O Hf Hf O Hf Hf O O Hf O Hf O O Hf O O O O O O Hf O Hf O O Hf O O O Hf O Hf Hf O O Hf Hf O O O U O O O O O O O B O U O O O O O O O U U B U U O O O O", "tags": "11101100100001111100010011001010101110101001101101000000001100000111111121221212111222211121221111211111122112211222122221212222112211121122211211111111111111111111111111111", "positions_angstrom": [[1.823, 3.609, 11.993], [10.25, 4.672, 9.508], [2.27, 0.422, 9.438], [2.556, 7.418, 8.682], [2.228, 2.077, 11.799], [8.11, 10.255, 15.039], [2.048, 0.667, 7.856], [3.734, 3.728, 5.922], [1.536, 9.543, 9.837], [0.396, 8.59, 7.638], [4.088, 7.032, 8.332], [5.14, 9.681, 6.803], [4.251, 5.845, 7.245], [3.862, 2.126, 11.628], [5.578, 0.177, 11.902], [7.507, 4.702, 12.836], [0.094, 7.362, 9.752], [0.609, 0.013, 16.249], [7.866, 5.01, 7.533], [4.957, 4.532, 6.606], [5.914, 10.472, 8.005], [8.129, 0.049, 9.333], [1.022, 4.642, 8.496], [4.654, 8.32, 7.542], [6.052, 1.756, 10.018], [8.077, 7.784, 13.816], [7.579, 8.41, 7.834], [7.849, 2.363, 8.272], [7.647, 1.352, 15.0], [9.134, 9.117, 5.761], [1.644, 1.195, 12.994], [1.551, 3.405, 7.584], [7.165, 4.307, 9.968], [1.189, 8.236, 8.986], [8.301, 10.172, 12.419], [10.238, 6.0, 10.503], [4.458, 8.028, 11.79], [7.139, 3.821, 8.352], [0.842, 5.894, 11.669], [9.204, 5.132, 5.39], [2.146, 5.016, 11.305], [6.347, 9.361, 5.728], [3.873, 10.435, 6.13], [2.234, 4.902, 9.638], [3.994, 6.936, 12.925], [7.524, 7.031, 5.647], [6.437, 6.469, 11.503], [1.644, 1.6, 10.338], [2.306, 0.413, 6.272], [3.849, 0.285, 9.803], [7.704, 5.474, 5.984], [7.001, 9.549, 8.828], [0.225, 5.644, 5.778], [2.143, 3.384, 6.042], [7.676, 8.526, 6.208], [5.615, 3.677, 7.823], [6.231, 4.824, 5.578], [2.024, 1.841, 5.538], [4.925, 6.62, 9.593], [8.387, 1.768, 11.157], [0.423, 7.21, 5.322], [0.58, 5.734, 7.371], [1.295, 9.807, 5.606], [1.266, 4.502, 5.213], [0.193, 8.676, 6.046], [5.576, 7.549, 10.727], [7.454, 5.231, 11.291], [7.646, 1.544, 9.725], [8.791, 6.087, 11.087], [7.692, 9.378, 13.722], [6.351, 8.786, 10.089], [4.82, 1.106, 10.826], [9.201, 6.882, 22.952], [3.657, 5.522, 21.094], [7.451, 9.635, 24.726], [5.704, 8.346, 24.346], [5.681, 6.897, 20.377], [2.206, 4.362, 22.762], [2.082, 8.29, 16.237], [3.955, 1.952, 24.785], [0.73, 9.084, 13.561], [2.926, 0.809, 15.546], [3.124, 7.678, 14.049], [9.207, 3.103, 24.35], [0.453, 0.518, 23.252], [5.709, 4.354, 22.766], [0.457, 1.952, 24.779], [2.242, 4.59, 19.09], [0.43, 0.155, 21.24], [2.869, 0.085, 18.082], [9.202, 8.347, 24.345], [9.148, 10.392, 20.221], [3.948, 9.636, 24.72], [7.452, 7.194, 24.773], [7.301, 0.337, 21.093], [5.399, 4.583, 18.637], [8.21, 10.176, 18.222], [6.057, 9.335, 13.737], [7.453, 5.763, 23.246], [5.737, 1.61, 20.425], [4.365, 3.052, 20.787], [8.74, 8.359, 19.903], [5.155, 8.672, 20.715], [9.17, 5.299, 15.844], [9.118, 3.389, 20.702], [3.95, 7.196, 24.772], [3.953, 4.391, 24.718], [3.737, 4.588, 17.704], [4.687, 0.943, 16.821], [0.449, 9.637, 24.717], [3.951, 5.765, 23.246], [5.724, 4.858, 20.568], [7.78, 5.577, 21.068], [7.457, 1.95, 24.787], [3.954, 0.518, 23.258], [0.455, 4.393, 24.714], [0.497, 8.713, 17.348], [5.707, 9.605, 22.768], [2.204, 6.884, 22.948], [5.707, 3.1, 24.353], [2.206, 1.632, 22.964], [3.478, 6.687, 18.133], [5.703, 6.878, 22.956], [0.624, 7.214, 18.756], [2.2, 9.608, 22.762], [9.205, 4.357, 22.763], [2.206, 3.104, 24.348], [5.706, 1.629, 22.971], [2.354, 3.543, 20.821], [9.308, 1.742, 19.677], [9.204, 1.633, 22.966], [7.455, 0.515, 23.259], [9.229, 8.139, 16.748], [3.479, 2.645, 17.164], [7.572, 2.984, 18.086], [2.202, 8.348, 24.342], [0.57, 6.084, 21.062], [2.174, 10.337, 20.361], [0.452, 5.767, 23.241], [7.458, 4.391, 24.721], [9.197, 9.608, 22.766], [9.336, 6.449, 19.996], [2.266, 6.608, 19.824], [0.454, 7.197, 24.768], [0.485, 3.188, 21.264], [6.353, 7.246, 16.153], [7.21, 6.036, 14.526], [7.682, 1.743, 13.406], [0.564, 10.024, 18.905], [0.425, 2.814, 17.219], [5.248, 6.431, 13.853], [8.632, 2.376, 15.731], [6.716, 4.58, 15.619], [3.849, 10.147, 13.421], [8.127, 1.052, 12.318], [7.011, 3.134, 20.735], [7.568, 8.39, 17.918], [6.134, 1.411, 15.603], [3.404, 5.7, 12.051], [5.48, 1.252, 18.555], [5.891, 9.095, 18.976], [7.916, 6.471, 18.292], [4.617, 9.317, 16.381], [9.511, 4.593, 19.143], [4.082, 7.484, 16.091], [8.542, 4.038, 17.069], [5.12, 10.037, 13.017], [1.966, 10.076, 14.389], [1.547, 1.42, 17.604], [4.136, 0.263, 21.079], [3.769, 5.569, 15.9], [3.129, 8.434, 20.309], [2.128, 1.779, 19.731]]}, "structure_after_r2SCAN": {"cell_angstrom": [10.5, 10.5, 30.0], "elements": "O O Si O Si O O O O O Si Si O O O O O O O Si O O Si O O O O O Si O O O O Si O Si O Si O O Si O O O Si O O O Si O Si Si Si Si Si O O O O O O O O O Si Si Si Si O Si O Si O O O Hf O O O O O O O Hf Hf O O O O O Hf Hf O O O O O O Hf Hf O O Hf O Hf O O Hf Hf O Hf Hf O O Hf O Hf O O Hf O O O O O O Hf O Hf O O Hf O O O Hf O Hf Hf O O Hf Hf O O O U O O O O O O O B O U O O O O O O O U U B U U O O O O", "tags": "11101100100001111100010011001010101110101001101101000000001100000111111121221212111222211121221111211111122112211222122221212222112211121122211211111111111111111111111111111", "positions_angstrom": [[1.795, 3.579, 12.008], [10.261, 4.664, 9.52], [2.259, 0.418, 9.432], [2.556, 7.418, 8.682], [2.208, 2.049, 11.796], [8.093, 10.151, 14.993], [2.048, 0.667, 7.856], [3.734, 3.728, 5.922], [1.537, 9.538, 9.844], [0.396, 8.59, 7.638], [4.088, 7.032, 8.332], [5.14, 9.681, 6.803], [4.251, 5.845, 7.245], [3.843, 2.111, 11.627], [5.558, 0.156, 11.87], [7.474, 4.653, 12.831], [0.096, 7.353, 9.754], [0.574, -0.228, 16.205], [7.866, 5.01, 7.533], [4.957, 4.532, 6.606], [5.914, 10.472, 8.005], [8.128, 0.049, 9.329], [1.022, 4.642, 8.496], [4.654, 8.32, 7.542], [6.043, 1.757, 10.012], [8.09, 7.706, 13.778], [7.579, 8.41, 7.834], [7.849, 2.363, 8.272], [7.602, 1.234, 14.969], [9.134, 9.117, 5.761], [1.638, 1.124, 12.971], [1.551, 3.405, 7.584], [7.174, 4.306, 9.965], [1.189, 8.236, 8.986], [8.295, 10.123, 12.373], [10.264, 5.992, 10.514], [4.469, 7.972, 11.776], [7.139, 3.821, 8.352], [0.892, 5.895, 11.66], [9.204, 5.132, 5.39], [2.16, 4.968, 11.297], [6.347, 9.361, 5.728], [3.873, 10.435, 6.13], [2.244, 4.872, 9.636], [4.026, 6.852, 12.884], [7.524, 7.031, 5.647], [6.479, 6.469, 11.49], [1.631, 1.596, 10.329], [2.306, 0.413, 6.272], [3.838, 0.286, 9.79], [7.704, 5.474, 5.984], [7.001, 9.549, 8.828], [0.225, 5.644, 5.778], [2.143, 3.384, 6.042], [7.676, 8.526, 6.208], [5.615, 3.677, 7.823], [6.231, 4.824, 5.578], [2.024, 1.841, 5.538], [4.944, 6.609, 9.579], [8.366, 1.754, 11.158], [0.423, 7.21, 5.322], [0.58, 5.734, 7.371], [1.295, 9.807, 5.606], [1.266, 4.502, 5.213], [0.193, 8.676, 6.046], [5.599, 7.531, 10.71], [7.473, 5.214, 11.286], [7.638, 1.541, 9.718], [8.836, 6.034, 11.156], [7.692, 9.298, 13.659], [6.356, 8.784, 10.091], [4.805, 1.106, 10.81], [9.223, 6.58, 22.872], [3.672, 5.254, 21.009], [7.473, 9.333, 24.645], [5.726, 8.044, 24.266], [5.708, 6.628, 20.296], [2.228, 4.06, 22.682], [2.037, 8.027, 16.196], [3.977, 1.65, 24.704], [0.729, 9.016, 13.403], [2.864, 0.66, 15.53], [3.102, 7.556, 14.001], [9.229, 2.801, 24.27], [0.475, 0.216, 23.171], [5.731, 4.052, 22.685], [0.479, 1.65, 24.699], [2.264, 4.368, 19.007], [0.456, -0.151, 21.162], [2.847, -0.162, 18.029], [9.224, 8.045, 24.264], [9.177, 10.102, 20.159], [3.97, 9.334, 24.64], [7.474, 6.892, 24.692], [7.314, 0.038, 21.01], [5.35, 4.354, 18.554], [8.262, 9.868, 18.166], [6.061, 9.257, 13.66], [7.475, 5.461, 23.166], [5.752, 1.33, 20.36], [4.368, 2.768, 20.701], [8.701, 8.06, 19.834], [5.18, 8.398, 20.644], [9.194, 5.16, 15.704], [9.145, 3.082, 20.629], [3.972, 6.894, 24.692], [3.975, 4.09, 24.637], [3.716, 4.36, 17.598], [4.659, 0.723, 16.773], [0.471, 9.336, 24.636], [3.973, 5.463, 23.166], [5.74, 4.575, 20.478], [7.799, 5.284, 20.984], [7.479, 1.648, 24.706], [3.976, 0.216, 23.178], [0.477, 4.091, 24.633], [0.449, 8.462, 17.282], [5.729, 9.303, 22.687], [2.226, 6.583, 22.868], [5.729, 2.798, 24.272], [2.228, 1.33, 22.883], [3.482, 6.49, 18.019], [5.725, 6.577, 22.875], [0.624, 6.967, 18.696], [2.222, 9.306, 22.682], [9.227, 4.055, 22.682], [2.228, 2.802, 24.268], [5.728, 1.327, 22.89], [2.365, 3.284, 20.736], [9.328, 1.445, 19.584], [9.226, 1.331, 22.886], [7.477, 0.213, 23.179], [9.174, 7.89, 16.657], [3.462, 2.412, 17.156], [7.594, 2.904, 18.013], [2.224, 8.046, 24.261], [0.614, 5.799, 20.989], [2.2, 10.058, 20.279], [0.474, 5.465, 23.16], [7.48, 4.089, 24.64], [9.219, 9.306, 22.685], [9.368, 6.152, 19.952], [2.271, 6.355, 19.762], [0.476, 6.895, 24.688], [0.503, 2.89, 21.204], [6.36, 7.089, 16.126], [7.248, 5.954, 14.506], [7.62, 1.664, 13.39], [0.571, 9.746, 18.839], [0.474, 2.648, 17.138], [5.27, 6.372, 13.844], [8.613, 2.236, 15.704], [6.754, 4.49, 15.582], [3.844, 10.051, 13.381], [8.1, 1.003, 12.296], [7.021, 2.85, 20.632], [7.564, 8.089, 17.887], [6.096, 1.271, 15.575], [3.455, 5.608, 12.023], [5.506, 0.989, 18.483], [5.883, 8.818, 18.877], [8.007, 6.126, 18.205], [4.56, 9.124, 16.298], [9.59, 4.31, 19.098], [4.013, 7.284, 16.04], [8.62, 3.911, 17.0], [5.121, 9.973, 12.962], [1.954, 9.945, 14.295], [1.515, 1.19, 17.553], [4.154, -0.024, 20.994], [3.752, 5.363, 15.801], [3.155, 8.159, 20.227], [2.093, 1.516, 19.666]]}, "run_times": ["melt and quench of 2 cells with the learned potential PET-MAD, 64 runs (173 atoms): 2,401 to 6,276 s each on 4 vCPUs (AMD EPYC, Intel Xeon).", "r²SCAN relaxation, 126 runs (173 atoms): 574 to 7,458 s each on 16 vCPUs (AMD EPYC, Intel Xeon).", "HSE06 single point, 4 runs (173 atoms): 693 to 2,666 s each on 16 vCPUs (AMD EPYC, Intel Xeon)."]}